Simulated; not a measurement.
{"formula": "GeTe", "space_group": "R3m", "property": "point defect", "of": {"defect": "Ga on Ge's site"}, "method": {"name": "r²SCAN+rVV10 supercell at one k-point, searched from several starting structures in PBEsol, corrected for its size, and set against HSE06's band edges, with the energies of the states that are stable or nearly so from a larger supercell of 100 atoms", "program": "VASP 6.6.1, with our DFT code for the band edges and the permittivity, and pydefect 0.10.1 for the correction", "known_error": "Twenty donors' levels were 0.15 eV from measured ones on average, but the seven deeper than 0.1 eV were 0.4 off and the worst 1.4; formation energies were 0.5 eV off for Schottky and Frenkel pairs, nearly all in halides, and a like calculation of neutral oxygen vacancies was 0.8 eV off; those tests had no larger supercell."}, "notes": ["Charges from +1 to −1 were calculated, in a supercell of 50 atoms whose images lie 10.8 Å apart. There, at one mean-value k-point, away from Γ, VASP relaxed 15 defect structures with PBEsol, and then, with r²SCAN+rVV10, the best at each charge that the defect held. A relaxation stops, often at its first step in the second functional, once it is predicted to gain under 4 meV more in the first or 8 meV in the second, and that gain is counted. One that runs out of steps may have up to 50 meV left. The size correction (after Kumagai and Oba) uses a static permittivity of 39 to 104 by axis.", "Only the nearest neighbours are listed, so longer bonds may be left out.", "The remaining notes are on the crystal's structure and ground state.", "A real form can lie above another if it is made at high pressure or temperature. DFT can also misrank two forms, as r²SCAN puts rutile above anatase, and hcp Co above bcc.", "Without spin–orbit coupling, a narrow gap in r²SCAN+rVV10 of a compound of Sb, Te, Hg or Tl can be too wide as well as too narrow."], "caution": "Some of these results are doubtful; see the notes after them.", "values": {"host_band_gap_eV": 0.73, "stable_charges": [0, -1], "transition_levels": [{"charges": "0/-1", "above_valence_band_eV": 0.0, "below_conduction_band_eV": 0.72, "kind": "shallow acceptor"}], "formation_energy_with_fermi_level_at_valence_band_top_eV": {"0": 0.74, "-1": 0.74}, "formation_energy_with_fermi_level_in_mid_gap_eV": 0.38, "growth_for_these_energies": {"favours_the_defect": "most", "chemical_potentials_from_elements_at_0_K_eV": {"Ga": -0.82, "Ge": 0.0}, "in_equilibrium_with": ["elemental Ge", "solid Ga₂Te₃ from the Materials Project"]}}, "structure": {"cell": {"a": 4.172, "c": 10.81}, "sites": [["Ge", "3a", 0, 0, 0], ["Te", "3a", 0, 0, 0.4677]], "relaxed_in": "r²SCAN+rVV10", "starting_structure": "a calculated one from the Materials Project"}, "ground_state": {"method": "r²SCAN+rVV10", "program": "our DFT code", "energy_above_hull_meV_per_atom": 24, "magnetic_order": "none"}, "notes_on_the_results": {"notes": ["Aligned by the mean electrostatic potential, HSE06's valence-band top lies 0.09 eV below r²SCAN+rVV10's, and its conduction-band bottom 0.12 eV above r²SCAN+rVV10's, whose gap is 0.52 eV with the supercell's settings. These values leave out spin–orbit coupling, which narrows the ground state's gap by 0.08 eV. Unless it is said below, a deep level stays put while those edges move, so its depth changes by that edge's shift.", "With r²SCAN+rVV10, VASP also relaxed the states that are stable or nearly so in a larger supercell, of 100 atoms whose images lie 14.0 Å apart, and corrected them likewise. That changed their energies by −0.01 eV at 0 and +0.04 eV at −1. The results include those changes, while the structures and any other state's energy are the first cell's. Counting from the valence-band top, the first cell alone gave (0/−1) shallow, under 0.01 eV from the valence-band top by a hydrogen-like model.", "The level (0/−1) is shallow: no deeper state of its hole was found by a search that began in PBEsol, and a hydrogen-like model with a calculated band mass of 0.18 free-electron masses binds it by under 0.01 eV.", "At a charge of −1, it has 6 Te at 2.93 to 3.16 Å, where Ge had 6 Te at 2.81 to 3.23 Å.", "With the Fermi level at the valence-band top, the formation energy is 1.07 eV at a charge of +1. By these runs that charge is never stable, and in a larger cell the defect may not keep it.", "The remaining notes are on the crystal's structure and ground state.", "The crystal lies 24 meV per atom above another structure of this formula, one from Alexandria in space group R-3m, whose strongest bonds, judged by their lengths, form layers."]}, "run_times": {"this_property": ["Our DFT code, r²SCAN single point, 2 runs (2 atoms): 4 s (9×9×9 k-mesh) and 7 s (196 k-points) on 4 vCPUs (Intel Xeon).", "Our DFT code, r²SCAN single point with band energies, 4 runs (2 atoms): from 4 s (432 k-points, bands at 45 k-points) to 12 s (432 k-points, bands at 249 k-points) on 4 vCPUs, summing to 24 s.", "Our DFT code, HSE06 single point with band energies (2 atoms, 7×7×7 k-mesh, bands at 8 k-points): 24 s on 16 vCPUs (AMD EPYC).", "Our DFT code, r²SCAN DFPT Γ-point phonons, permittivity and Born charges with their ground state (2 atoms, 9×9×9 k-mesh, 18×18×18 k-mesh for the density and further k-points of its own for the field's response): 2.0 min on 4 vCPUs (AMD EPYC).", "pydefect, finite-size charge corrections, 16 runs: 2 s each on 4 vCPUs (Intel Xeon), summing to 32 s.", "Its runs, timed or not, include those on the perfect crystal, and any on an element, but not those behind its hull of competing phases."]}}